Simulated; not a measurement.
{"formula": "YTi4Rh5", "space_group": "P4/mmm", "property": "optical response and colour of a metal", "method": {"name": "r²SCAN", "program": "dft", "known_error": "In our tests on 21 metals, its reflectance near 633 nm missed the measured one by 4 percentage points in the median, but by 19 to 28 in copper, TiN and AuAl₂, and in an earlier test by 38 in VN."}, "notes": ["The spectrum is that of independent particles, without local fields or spin–orbit coupling. The free electrons' damping isn't calculated, but taken as 0.1 eV. The transitions between bands are smeared by 0.1 eV, and their lifetimes, which would smooth peaks and dips, are left out.", "A reflectance is a flat surface's at normal incidence, and the colour is that of its mirror reflection in daylight. They and ε are means over polarisations. The film is free-standing and has that mean ε, and the sunlight is AM1.5G. The sphere is far smaller than the wavelength, and a value for a range is a mean over photon energy. The dip is the lowest clear local minimum from 390 to 750 nm, and its place is only rough.", "The lowest plasmon is taken as the first energy at which ε₁ rises through zero with an ε₂ under 2, or under 5 if that zero is sharp. The strongest peak of energy loss can lie far higher. Over 8 eV ε₁ often grazes zero, so the plasmon can be many eV wide, and another zero could have counted. Its energy hasn't been tested against measurement."], "structure": {"cell": {"a": 3.104, "c": 16.405}, "sites": [["Y", "1a", 0, 0, 0], ["Ti", "2g", 0, 0, 0.2155], ["Ti", "2g", 0, 0, 0.4064], ["Rh", "1d", 0.5, 0.5, 0.5], ["Rh", "2h", 0.5, 0.5, 0.1332], ["Rh", "2h", 0.5, 0.5, 0.3157]], "relaxed_in": "r²SCAN", "starting_structure": "a calculated one from the Alexandria database"}, "values": {"unscreened_plasma_energy_of_free_electrons_eV": 3.82, "least_unscreened_plasma_energy_over_polarisations_eV": 1.52, "polarisation_of_plasmon_and_onset": "across c", "lowest_plasmon_eV": 11.17, "interband_onset_eV": null, "reflectance_percent": {"450 nm": 48, "550 nm": 44, "633 nm": 47, "650 nm": 48}, "permittivity_at_633_nm": {"ε1": 3.6, "ε2": 17}, "dip_in_reflectance": {"wavelength_nm": 560, "reflectance_percent": 44}, "interband_ε2": {"0.5 eV": 65, "0.75 eV": 59, "1 eV": 33, "1.25 eV": 22, "1.5 eV": 21, "2 eV": 16, "3 eV": 19, "5 eV": 12}, "colour_CIELAB": {"L*": 73, "a*": 3, "b*": -3, "C*": 4}, "sunlight_absorbed_by_an_opaque_piece_percent": 44, "daylight_through_a_10_nm_film_percent": 28, "width_of_hyperbolic_range_eV": 0.0, "absorption_of_a_small_sphere_in_water_um2_per_um3": {"400 to 700 nm": 11, "700 to 1350 nm": 6.2}, "mean_interband_ε2_from_800_to_2500_nm": 37}, "ground_state": {"method": "r²SCAN", "program": "dft", "energy_above_hull_meV_per_atom": 16, "magnetic_order": "none"}, "notes_on_the_results": {"notes": ["The free electrons' plasma energy is 3.82 eV (4.5 across c and 1.5 along c). The plasmon is given for light polarised across c, where the crystal conducts best. That polarisation's ε₁ first rises through zero at 1.65 eV, but with an ε₂ of 17 that is too damped to count as a plasmon. The lowest zero that is sharp, or has little loss, is the plasmon at 11.17 eV.", "Up to 8 eV, the mean ε₂ of the transitions between bands has a local peak of 23 at 3.4 eV. For light polarised across c, the ε₂ of the transitions between bands is already over 1 at 0.3 eV, the lowest energy that is looked at, so no onset is given. A clear window, in which it stays under 1 just above the plasmon, is looked for only where the plasmon lies under 5 eV.", "At 633 nm, depending on the polarisation, it reflects 45% across c and 52% along c, a contrast of 8 points by the unrounded values.", "The absorption of a small sphere of it in water has no strong, clear peak between 0.5 and 5 eV, but rises to 43 μm² per μm³ by 5 eV. The sphere's plasmon needs ε₁ near −3.5 and a small ε₂.", "From 0.3 eV, the lowest energy that is looked at, to 0.79 eV, ε₁ is negative for one polarisation and positive for another, and that is the widest of several such stretches. But to count as hyperbolic it has to be larger in size than ε₂ in both, and no such range is 0.05 eV wide. Within that stretch it comes nearest at 0.60 eV, where ε is −56 + 54i across c and 41 + 74i along c."]}, "run_times": {"this_property": ["r²SCAN single point with independent-particle optics (10 atoms, 392 k-points, 175 bands, k·p interpolation between the k-points): 2.6 min on 4 vCPUs (AMD EPYC)."]}}